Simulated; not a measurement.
{"series": "Rh(CH2CHCHCH)*, on the clean faces of conductors", "what_changes": "the face", "about": "These values are gathered from the members' own records, and the series may have further members that aren't given here. A pair of members is compared in the methods that have both. The methods disagree on it if two put it in opposite orders, each by more than any stated margin, and it's otherwise too close to tell if one is within that margin. Signs are counted likewise. A percentage is null where the mean size is within the margin. Agreement between methods doesn't show that they're right.", "quantities": [{"quantity": "the energy of Rh(solid) + 4 CH4(g) → Rh(CH2CHCHCH)* + 5.5 H2(g), in eV", "methods_and_checks": ["Plane-wave PAW DFT. rev-vdW-DF2 made the structures and vibrations, from starts that learned potentials proposed, and r²SCAN+rVV10, optB88-vdW and RPBE are single points on those structures. optB88-vdW is close kin to rev-vdW-DF2, so their agreement shows little, and RPBE has no dispersion, so it binds large fragments too weakly. A star marks what is adsorbed. Each fragment is alone in its cell on a clean face, where a film that grows is crowded and rough. Energies are electronic, with no zero-point energy unless they say so. Against 9 binding energies of H, O and small molecules on Ru, Rh and Ir, derived from measurements, the mean absolute error was 0.33 eV (29% of the mean size) in rev-vdW-DF2, 0.49 (43%) in r²SCAN+rVV10, 0.33 (29%) in optB88-vdW and 0.29 (25%) in RPBE. In rev-vdW-DF2, all of them were too strong. RPBE's error is mostly that of NH₃ and two alkanes, which it binds too weakly or not at all. In rev-vdW-DF2, 7 differences between them of over 0.2 eV (0.61 on average) were 25% off, and 100% had the right sign. So rev-vdW-DF2 missed our pass mark (0.2 eV and 25%, with differences under 50% off and 85% right in sign). Trends between faces are barely tested. No measured case had a halogen, a precursor or a large ligand, or was on Mo or a compound. In all 26 whole reactions that were checked against tabulated enthalpies (of metal halides, carbonyls and RuO₄), all four methods put the way from the gaseous precursor to the film too far uphill, by a mean 1.6 to 1.9 eV a molecule (47% to 57% of the mean size). Their spread doesn't show this error, and how it's shared among the steps is unknown."], "members": [{"member": "Rh(100)", "rev-vdW-DF2": 3.48, "r²SCAN+rVV10": 3.71, "optB88-vdW": 3.5, "RPBE": 4.89}, {"member": "Rh(111)", "rev-vdW-DF2": 4.18, "r²SCAN+rVV10": 4.46, "optB88-vdW": 4.16, "RPBE": 5.64}], "agreement": {"margin": 0.05, "all methods but RPBE": {"on_each_member's_sign": {"agree": 2, "disagree": 0}, "on_each_pair's_order": {"agree": 1, "disagree": 0}}, "all methods": {"on_each_member's_sign": {"agree": 2, "disagree": 0}, "on_each_pair's_order": {"agree": 1, "disagree": 0}}, "r²SCAN+rVV10 against rev-vdW-DF2": {"on_each_member's_sign": {"agree": 2, "disagree": 0}, "on_each_pair's_order": {"agree": 1, "disagree": 0}, "mean_difference": 0.255, "mean_absolute_difference_as_percent_of_the_mean_size": 6.7, "mean_absolute_difference_in_changes_between_members_as_percent_of_their_mean_size": 7.1}, "optB88-vdW against rev-vdW-DF2": {"on_each_member's_sign": {"agree": 2, "disagree": 0}, "on_each_pair's_order": {"agree": 1, "disagree": 0}, "mean_difference": 0.0, "mean_absolute_difference_as_percent_of_the_mean_size": 0.5, "mean_absolute_difference_in_changes_between_members_as_percent_of_their_mean_size": 5.7}, "RPBE against rev-vdW-DF2": {"on_each_member's_sign": {"agree": 2, "disagree": 0}, "on_each_pair's_order": {"agree": 1, "disagree": 0}, "mean_difference": 1.43, "mean_absolute_difference_as_percent_of_the_mean_size": 37.5, "mean_absolute_difference_in_changes_between_members_as_percent_of_their_mean_size": 7.1}}}]}